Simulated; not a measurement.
{"formula": "Hg3S2Cl2", "space_group": "I2_13", "property": "Raman spectrum", "method": {"name": "harmonic modes at Γ, from force constants by displacements in r²SCAN+rVV10, and Born charges and Raman tensors by perturbation theory in r²SCAN, with Placzek's formula for a powder's areas at 532 nm and 300 K, off resonance", "program": "The DFT code, with our own scripts for the modes, their symmetries and their areas", "known_error": "In our tests on 40 insulators, half of 110 measured Raman lines were met within 1.4%, and nine in ten within 7%; the line of largest area was the one that is measured strongest in 8 of 10 crystals (whose spectra we took from memory), and no efficiency was set against a measured one."}, "notes": ["Strongest means of largest area. Widths aren't calculated, and a narrow line may stand taller.", "Only a few kinds of bond are examined in naming a mode's motion, so it may also stretch others.", "Stability away from Γ wasn't calculated.", "The values leave out spin–orbit coupling.", "The remaining notes are on the crystal's structure and ground state.", "The gap in r²SCAN+rVV10 is typically 20 to 30% too narrow, by our tests."], "caution": "Some of these results are doubtful; see the notes after them.", "structure": {"cell": {"a": 8.941}, "sites": [["Hg", "12b", 0.3032, 0, 0.25], ["S", "8a", 0.2681, 0.2681, 0.2681], ["Cl", "8a", 0.0131, 0.0131, 0.0131]], "relaxed_in": "r²SCAN+rVV10", "starting_structure": "a measured one from the Crystallography Open Database"}, "values": {"lines_allowed_by_symmetry": 16, "strongest_line_cm-1": 283, "strongest_line_percent_of_area": 25, "strongest_line_efficiency_1e-9_per_cm_per_sr": 820, "total_efficiency_1e-9_per_cm_per_sr": 3200, "lines": [{"frequency_cm-1": 29, "symmetry": "T", "area_percent_of_strongest": null, "kinetic_energy_and_motion": "Hg 97%"}, {"frequency_cm-1": 43, "symmetry": "T", "area_percent_of_strongest": null, "kinetic_energy_and_motion": "Hg 83%, S 17%"}, {"frequency_cm-1": 44, "symmetry": "E", "area_percent_of_strongest": null, "kinetic_energy_and_motion": "Hg 99%"}, {"frequency_cm-1": 56, "symmetry": "A", "area_percent_of_strongest": 90, "kinetic_energy_and_motion": "Hg 99%"}, {"frequency_cm-1": 69, "symmetry": "T", "area_percent_of_strongest": 22, "kinetic_energy_and_motion": "Hg 86%"}, {"frequency_cm-1": 83, "symmetry": "T", "area_percent_of_strongest": "<1", "kinetic_energy_and_motion": "Hg 81%"}, {"frequency_cm-1": 89, "symmetry": "A", "area_percent_of_strongest": "<1", "kinetic_energy_and_motion": "Cl 98%"}, {"frequency_cm-1": 98, "symmetry": "T", "area_percent_of_strongest": 2, "kinetic_energy_and_motion": "Cl 84%, Hg 15%"}, {"frequency_cm-1": 116, "symmetry": "E", "area_percent_of_strongest": 60, "kinetic_energy_and_motion": "Cl 90%"}, {"frequency_cm-1": 122, "symmetry": "T", "area_percent_of_strongest": 29, "kinetic_energy_and_motion": "Cl 83%"}, {"frequency_cm-1": 140, "symmetry": "T", "area_percent_of_strongest": 48, "kinetic_energy_and_motion": "Cl 95%"}, {"frequency_cm-1": 281, "symmetry": "E", "area_percent_of_strongest": 35, "kinetic_energy_and_motion": "S 91%; stretches Hg–S"}, {"frequency_cm-1": 281, "symmetry": "T", "area_percent_of_strongest": 3, "kinetic_energy_and_motion": "S 93%; stretches Hg–S"}, {"frequency_cm-1": 283, "symmetry": "A", "area_percent_of_strongest": 100, "kinetic_energy_and_motion": "S 99%; stretches Hg–S"}, {"frequency_cm-1": 304, "symmetry": "T", "area_percent_of_strongest": 4, "kinetic_energy_and_motion": "S 80%, Hg 19%; stretches Hg–S"}, {"frequency_cm-1": 312, "symmetry": "T", "area_percent_of_strongest": "<1", "kinetic_energy_and_motion": "S 80%, Hg 18%; stretches Hg–S"}], "optical_modes_by_where_symmetry_allows_them": {"Raman": "3A + 3E", "Raman and infrared": "10T"}, "mean_electronic_permittivity": 4.93}, "ground_state": {"method": "r²SCAN+rVV10", "program": "dft", "energy_above_hull_meV_per_atom": 0, "magnetic_order": "none"}, "notes_on_the_results": {"notes": ["Its lines under 50 cm⁻¹ aren't counted among the strongest, in the shares or in the efficiencies. They lie close to the laser's own line, and their areas go nearly as the inverse square of an unsure frequency. As calculated, and in percent of the strongest line above 50 cm⁻¹, those areas are 58 at 29, 7 at 43 and 17 at 44 cm⁻¹.", "The line at 56 cm⁻¹ is 90% as strong as the strongest, so a small error could make them change places.", "In the vibration at 283 cm⁻¹, with the largest move of an atom taken as 0.1 Å, the first-order changes of length include +0.05 Å for Hg–S (2.42 Å long).", "With a least direct gap of only 2.43 eV in r²SCAN+rVV10, the Raman strengths are rough, and in our test a gap of 1.2 eV gave ZnO the wrong strongest line. They grow fast as a gap narrows, so any error in the gap shows in them, and a laser of 2.33 eV that is near the real gap, or above it, gives other strengths, by resonance.", "Polar modes are given at their transverse frequencies, with only the Raman area that is scattered within about 15 cm⁻¹ of those. Their longitudinal and oblique waves scatter at other frequencies, up to 321 cm⁻¹, and are left out of the lines, the total and the shares.", "The remaining notes are on the crystal's structure and ground state.", "Only estimates put some other structures of this formula higher, so one may still be lower. They rest on stored DFT results in the DFT code's r²SCAN, shifted by a fit to the scale of the DFT code's r²SCAN+rVV10. Only the shift depends on structures that a learned potential relaxed."]}, "run_times": {"this_property": ["r²SCAN+rVV10 finite-difference Γ-point phonons with their ground state (14 atoms, 4×4×4 k-mesh): 62 s on 16 vCPUs (AMD EPYC).", "r²SCAN DFPT permittivity and Born charges with their ground state (14 atoms, 4×4×4 k-mesh, further k-points of its own for the field's response): 19 s on 16 vCPUs (AMD EPYC).", "r²SCAN DFPT Raman tensors and χ⁽²⁾ with their ground state (14 atoms, 3×3×3 k-mesh, further k-points of its own for the field's response): 73 s on 16 vCPUs (AMD EPYC).", "Together these used 41 vCPU-minutes."]}}